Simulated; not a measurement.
{"material": "amorphous SiO₂/largely crystalline HfO₂ with an oxide layer of 75% Dy and 25% Sr", "family": "dipole layers between amorphous silica and largely crystalline hafnia", "design": {"dopant": "Dy", "codopant": "Sr", "share": 25}, "added_cations_1e14_per_cm2": {"Dy": 5.44, "Sr": 1.81}, "method": "Learned potentials made this structure. NEP89 quenched the two films, and PET-MAD relaxed them, and then, with every mass set to 25 u, melted the middle of the stack at 5000 K, held it at 3200 K for 4.5 ps, cooled it to 1400 K in 9 ps and then to 100 K, and relaxed it. r²SCAN in our DFT code at 500 eV (PAW, Γ point, dipole correction) then relaxed it for up to 12 steps, towards 0.12 eV/Å. Atoms tagged 0 stayed where the potentials put them, and those tagged 2 moved as one body. The undoped stacks' and crystalline oxides' values were calculated beforehand in our DFT code, with the same PAW files. A threshold shift is the vacuum step of a blank, which is the same stack with a layer of HfO₂, less this stack's. The learned potential is poor for open 4f shells, so it melted Y in place of Dy, and only the DFT relaxation tells the two apart. There Dy is trivalent, with its 4f electrons held in the core, so their levels are left out of the gap.", "check_against_measurements": "This method missed its check: for six elements, differences between mean shifts were 0.32 V off, where 0.25 was allowed and predicting no change gives 0.44. That supports a large change's direction, and not its size. The other quantities are unchecked. Measured with Dy alone, in other stacks: about −0.25 V from a 1 nm cap, of which an unknown share reached the interface (Van Elshocht et al., Journal of Vacuum Science and Technology B 27, 209, 2009). Measured with Sr alone, in other stacks: the most negative of five caps of unknown dose (Kirsch et al., Applied Physics Letters, 2008), whose shifts were 0.25 to 0.6 V in size (Sivasubramani et al., VLSI Symposium 2007).", "limits": "There is no silicon channel, gate metal or fixed charge, and the layer was put at the interface by hand. The potentials have no explicit long-range electrostatics. PET-MAD's energies favour large dipoles more than r²SCAN's do, so it probably exaggerates differences between layers. The slab's free faces can set its gap. The melt's height is fixed by an assumed volume for each oxide, which the added thickness mostly repeats.", "note": "This is one small glass. Its step scatters from glass to glass by 0.6 to 1.2 V, depending on the layer, so only the mean of many is a prediction. A state's shares are as our DFT code divides it among the atoms, and another division would give other shares.", "caution": "Some of these results are doubtful; see the notes after them.", "zero_of_the_shifts": "The blank only adds HfO₂ to HfO₂, which should shift nothing, yet its vacuum step lies 0.26 ± 0.05 V from that of the stack with no layer, for an unknown cause. So the zero of these shifts is unsure by about that much, and those from the blank were mostly more negative than the measured ones.", "threshold_shift_of_all_cells_V": {"mean": -0.654, "standard_error": 0.077, "cells": 128, "mean_from_the_stack_with_no_layer": -0.39}, "r2SCAN": {"vacuum_step_hafnia_less_silica_eV": 1.536, "slab_gap_eV": 2.089, "highest_filled_state_shares": {"O": 0.95, "Si": 0.0, "Hf": 0.05, "Dy": 0.0, "Sr": 0.0}, "lowest_empty_state_shares": {"O": 0.6, "Si": 0.4, "Hf": 0.0, "Dy": 0.0, "Sr": 0.0}, "threshold_shift_V": -2.333, "largest_force_left_eV_per_angstrom": 0.068, "dopants": {"Dy": {"effective_coordination_number": 4.5, "oxygen_bond_angstrom": 2.199, "share_of_its_oxygens_on_Si": 0.4, "share_of_its_oxygens_on_Hf": 0.5}, "Sr": {"effective_coordination_number": 6.07, "oxygen_bond_angstrom": 2.498, "share_of_its_oxygens_on_Si": 0.0, "share_of_its_oxygens_on_Hf": 0.92}}, "Si_O_Si_bridges": 44, "oxygens_on_one_Si": 7, "O_O_bonds": 0}, "structure_from_the_learned_potentials": {"cell_angstrom": [10.5, 10.5, 29.0], "elements": "O Si O O Si O O O Si O O O Si Si O O Si O O Si Si Si O O O O O O O Si Si O O Si O Si Si O Si O O O O O O O Si O O Si O Si O Si O Si O O O Si O O O Si O O Si Si O O O O O O Hf O O Hf O Hf O Hf O O Hf O O O O O O Hf O O Hf Hf O O Hf O Hf O O O O O O Hf Hf Hf O Hf O Hf Hf O Hf O O O O Hf O O O Hf Hf O O Hf O O O Hf O O Hf O O O Hf O O O O Dy O O O Dy Dy O Sr O Dy O O Sr O Dy O O Dy", "tags": "1110100111100111100000000110110111001101000010001111101001101001000010112221222212112121221121211111221121111122211211221122122112221211122212211111111111111111111", "positions_angstrom": [[3.061, 8.151, 12.221], [9.654, 9.528, 12.084], [6.03, 6.214, 8.993], [5.727, 4.44, 7.234], [4.595, 7.647, 11.734], [9.86, 3.636, 5.834], [4.069, 10.345, 7.572], [7.559, 6.821, 13.816], [0.664, 1.65, 11.756], [6.852, 3.792, 9.52], [5.85, 8.47, 12.39], [3.89, 1.062, 5.23], [5.192, 7.603, 6.018], [6.008, 1.953, 12.551], [0.795, 4.881, 9.912], [3.222, 5.75, 9.018], [1.638, 6.073, 9.182], [2.062, 2.992, 5.582], [9.553, 6.292, 5.992], [6.739, 4.906, 8.391], [4.602, 10.347, 6.027], [10.162, 10.208, 6.46], [0.714, 2.523, 7.77], [4.682, 3.587, 5.146], [3.867, 2.398, 7.488], [8.418, 9.196, 13.036], [2.113, 1.111, 12.182], [0.279, 1.008, 5.662], [8.698, 1.928, 9.085], [8.91, 9.046, 9.002], [3.622, 2.554, 5.869], [1.474, 7.425, 10.094], [7.079, 2.026, 11.289], [7.035, 8.303, 13.552], [6.201, 0.14, 6.195], [4.479, 6.776, 8.862], [1.646, 7.538, 11.733], [0.547, 1.369, 10.165], [4.22, 1.172, 8.514], [3.291, 1.082, 9.8], [7.399, 4.626, 5.258], [4.439, 8.884, 5.32], [8.222, 4.952, 7.705], [5.248, 6.187, 5.223], [5.845, 1.413, 8.974], [1.017, 6.368, 7.699], [5.783, 4.693, 5.641], [9.318, 7.638, 8.327], [0.44, 8.566, 12.147], [0.423, 4.825, 11.518], [4.748, 1.088, 11.972], [3.401, 1.693, 11.326], [10.046, 0.62, 12.458], [8.778, 4.847, 6.158], [6.803, 1.252, 13.741], [7.301, 9.563, 6.697], [8.658, 9.953, 5.919], [0.503, 3.24, 12.023], [4.694, 6.127, 12.168], [10.303, 7.266, 7.083], [2.287, 4.683, 14.888], [10.142, 0.188, 8.014], [4.367, 7.405, 7.388], [7.123, 2.214, 9.677], [7.586, 9.566, 8.3], [0.325, 8.695, 6.429], [10.347, 1.604, 8.781], [0.586, 2.57, 6.154], [9.586, 5.45, 12.041], [6.732, 8.081, 6.295], [9.155, 9.444, 10.484], [4.488, 7.844, 10.09], [8.783, 9.427, 21.84], [5.283, 6.704, 22.039], [1.784, 8.178, 23.425], [0.074, 8.016, 19.804], [3.525, 1.783, 23.849], [0.03, 0.342, 22.319], [5.276, 4.175, 21.842], [0.03, 5.591, 22.326], [9.433, 3.558, 14.611], [5.286, 8.178, 23.429], [3.593, 5.392, 20.155], [5.395, 5.288, 18.178], [7.031, 0.34, 22.326], [3.55, 10.452, 20.198], [7.029, 1.78, 23.854], [7.003, 2.763, 19.929], [0.033, 9.474, 23.792], [1.781, 6.704, 22.037], [1.033, 7.736, 17.333], [8.782, 3.842, 19.761], [1.78, 1.454, 22.033], [10.411, 1.26, 16.125], [8.777, 2.927, 23.43], [1.721, 9.248, 19.729], [7.037, 0.059, 20.152], [7.059, 8.018, 20.065], [7.1, 1.34, 18.362], [3.535, 7.231, 16.34], [1.778, 2.926, 23.426], [7.036, 9.474, 23.802], [1.45, 2.768, 17.916], [5.503, 2.609, 17.837], [3.533, 7.034, 23.849], [0.435, 7.355, 14.586], [3.508, 2.896, 19.786], [5.274, 3.849, 19.655], [10.485, 1.346, 18.484], [3.752, 6.493, 18.318], [0.03, 1.779, 23.85], [3.531, 5.591, 22.324], [8.782, 6.705, 22.038], [1.672, 6.506, 15.815], [1.819, 3.971, 19.661], [8.78, 1.457, 22.037], [10.366, 6.429, 18.365], [8.627, 5.236, 18.299], [3.535, 9.476, 23.8], [0.034, 7.032, 23.853], [0.057, 5.312, 20.103], [8.794, 9.147, 19.736], [5.288, 9.425, 21.844], [5.281, 1.453, 22.04], [6.99, 5.301, 20.248], [8.784, 8.178, 23.427], [7.03, 5.59, 22.327], [8.828, 2.522, 18.202], [1.432, 10.369, 18.126], [3.53, 0.34, 22.323], [7.021, 4.222, 23.803], [1.787, 9.425, 21.839], [10.49, 0.079, 20.225], [5.277, 2.928, 23.428], [8.857, 10.444, 18.206], [3.388, 8.082, 19.457], [5.301, 9.234, 19.714], [8.772, 4.177, 21.845], [7.035, 7.03, 23.854], [1.778, 4.175, 21.843], [7.063, 6.556, 18.672], [0.023, 4.222, 23.8], [3.526, 4.225, 23.8], [1.617, 5.892, 12.164], [5.498, 7.806, 18.08], [5.53, 2.108, 15.529], [0.088, 2.782, 20.012], [8.709, 7.736, 18.054], [4.164, 0.582, 15.77], [3.608, 4.576, 12.996], [8.762, 1.57, 14.704], [7.338, 1.336, 16.307], [3.436, 1.253, 18.062], [10.481, 5.437, 16.4], [0.723, 3.405, 15.931], [5.531, 10.356, 18.08], [3.295, 3.277, 11.342], [10.067, 9.248, 16.332], [1.977, 5.437, 18.108], [9.334, 5.768, 14.189], [5.331, 3.218, 13.384], [6.573, 8.963, 14.933], [4.939, 9.107, 16.24]]}, "structure_after_r2SCAN": {"cell_angstrom": [10.5, 10.5, 29.0], "elements": "O Si O O Si O O O Si O O O Si Si O O Si O O Si Si Si O O O O O O O Si Si O O Si O Si Si O Si O O O O O O O Si O O Si O Si O Si O Si O O O Si O O O Si O O Si Si O O O O O O Hf O O Hf O Hf O Hf O O Hf O O O O O O Hf O O Hf Hf O O Hf O Hf O O O O O O Hf Hf Hf O Hf O Hf Hf O Hf O O O O Hf O O O Hf Hf O O Hf O O O Hf O O Hf O O O Hf O O O O Dy O O O Dy Dy O Sr O Dy O O Sr O Dy O O Dy", "tags": "1110100111100111100000000110110111001101000010001111101001101001000010112221222212112121221121211111221121111122211211221122122112221211122212211111111111111111111", "positions_angstrom": [[3.129, 7.978, 12.255], [9.735, 9.401, 12.064], [6.041, 6.225, 8.966], [5.727, 4.44, 7.234], [4.646, 7.511, 11.705], [9.86, 3.636, 5.834], [4.069, 10.345, 7.572], [7.654, 6.596, 13.698], [0.724, 1.522, 11.733], [6.842, 3.783, 9.511], [5.929, 8.283, 12.354], [3.89, 1.062, 5.23], [5.192, 7.603, 6.018], [6.082, 1.742, 12.488], [0.875, 4.759, 9.845], [3.252, 5.715, 8.961], [1.666, 6.011, 9.168], [2.062, 2.992, 5.582], [9.553, 6.292, 5.992], [6.739, 4.906, 8.391], [4.602, 10.347, 6.027], [10.162, 10.208, 6.46], [0.714, 2.523, 7.77], [4.682, 3.587, 5.146], [3.867, 2.398, 7.488], [8.506, 9.007, 12.985], [2.164, 0.945, 12.136], [0.279, 1.008, 5.662], [8.705, 1.948, 9.028], [8.909, 9.039, 9.0], [3.622, 2.554, 5.869], [1.511, 7.319, 10.125], [7.131, 1.935, 11.223], [7.137, 8.085, 13.494], [6.201, 0.14, 6.195], [4.479, 6.776, 8.862], [1.701, 7.38, 11.776], [0.55, 1.287, 10.139], [4.22, 1.172, 8.514], [3.277, 1.003, 9.767], [7.399, 4.626, 5.258], [4.439, 8.884, 5.32], [8.222, 4.952, 7.705], [5.248, 6.187, 5.223], [5.845, 1.421, 8.929], [1.017, 6.368, 7.699], [5.783, 4.693, 5.641], [9.318, 7.638, 8.327], [0.53, 8.473, 12.126], [0.531, 4.684, 11.464], [4.82, 0.907, 11.865], [3.455, 1.545, 11.31], [10.108, 0.494, 12.424], [8.778, 4.847, 6.158], [6.872, 0.956, 13.607], [7.301, 9.563, 6.697], [8.658, 9.953, 5.919], [0.616, 3.11, 11.974], [4.752, 5.96, 11.985], [10.303, 7.266, 7.083], [2.389, 4.328, 14.75], [10.142, 0.188, 8.014], [4.367, 7.405, 7.388], [7.131, 2.205, 9.639], [7.586, 9.566, 8.3], [0.325, 8.695, 6.429], [10.347, 1.604, 8.781], [0.586, 2.57, 6.154], [9.677, 5.291, 11.952], [6.732, 8.081, 6.295], [9.211, 9.398, 10.471], [4.487, 7.839, 10.08], [8.92, 9.024, 21.652], [5.42, 6.301, 21.851], [1.921, 7.776, 23.236], [0.197, 7.633, 19.615], [3.662, 1.38, 23.66], [0.167, -0.061, 22.13], [5.414, 3.772, 21.654], [0.167, 5.188, 22.137], [9.506, 3.267, 14.474], [5.423, 7.775, 23.241], [3.73, 5.014, 19.937], [5.539, 4.896, 17.977], [7.168, -0.063, 22.138], [3.678, 10.047, 20.0], [7.166, 1.377, 23.666], [7.136, 2.368, 19.755], [0.17, 9.071, 23.604], [1.918, 6.301, 21.849], [1.176, 7.38, 17.153], [8.91, 3.465, 19.585], [1.917, 1.052, 21.844], [10.526, 0.936, 15.924], [8.914, 2.524, 23.241], [1.85, 8.863, 19.551], [7.174, -0.345, 19.96], [7.19, 7.619, 19.878], [7.227, 0.954, 18.216], [3.686, 6.836, 16.111], [1.915, 2.523, 23.238], [7.174, 9.071, 23.614], [1.574, 2.392, 17.75], [5.609, 2.225, 17.686], [3.67, 6.631, 23.66], [0.597, 7.001, 14.365], [3.633, 2.522, 19.617], [5.406, 3.463, 19.48], [10.609, 0.977, 18.341], [3.89, 6.089, 18.125], [0.167, 1.376, 23.662], [3.668, 5.188, 22.135], [8.919, 6.302, 21.85], [1.799, 6.168, 15.661], [1.949, 3.596, 19.482], [8.917, 1.054, 21.848], [10.485, 6.073, 18.199], [8.767, 4.864, 18.12], [3.672, 9.073, 23.612], [0.172, 6.629, 23.665], [0.203, 4.927, 19.902], [8.913, 8.766, 19.556], [5.426, 9.022, 21.655], [5.418, 1.05, 21.852], [7.122, 4.901, 20.048], [8.921, 7.775, 23.238], [7.168, 5.187, 22.139], [8.965, 2.155, 18.024], [1.54, 9.989, 17.934], [3.668, -0.062, 22.134], [7.158, 3.819, 23.615], [1.924, 9.022, 21.651], [10.618, -0.311, 20.034], [5.414, 2.525, 23.24], [8.983, 10.08, 18.024], [3.495, 7.694, 19.227], [5.418, 8.836, 19.542], [8.909, 3.774, 21.657], [7.172, 6.627, 23.666], [1.915, 3.772, 21.655], [7.191, 6.173, 18.488], [0.16, 3.819, 23.611], [3.663, 3.822, 23.612], [1.724, 5.718, 12.101], [5.609, 7.416, 17.906], [5.609, 1.767, 15.447], [0.222, 2.397, 19.85], [8.836, 7.37, 17.856], [4.258, 0.221, 15.619], [3.768, 4.402, 12.98], [8.843, 1.282, 14.61], [7.429, 0.997, 16.164], [3.54, 0.872, 17.918], [10.566, 5.13, 16.196], [0.815, 3.086, 15.816], [5.65, 9.976, 17.914], [3.385, 3.125, 11.333], [10.234, 8.941, 16.181], [2.094, 5.053, 17.872], [9.412, 5.473, 14.122], [5.433, 2.993, 13.34], [6.716, 8.726, 14.883], [5.027, 8.755, 16.123]]}, "notes_on_the_results": {"known_limit": "Where our DFT code holds a lanthanide's 4f shell in the core, it uses pslibrary's PAW files with an added f projector. That projector was set by agreement with VASP, so a repeat in VASP isn't wholly independent. "}, "run_times": ["melt and quench of 2 cells with the learned potential PET-MAD, 64 runs (163 atoms): 3,008 to 5,317 s each on 4 vCPUs (AMD EPYC, Intel Xeon).", "r²SCAN relaxation in our DFT code, 128 runs (163 atoms): 132 to 800 s each on 16 vCPUs (AMD EPYC, Intel Xeon).", "HSE06 single point in our DFT code, 4 runs (163 atoms): 485 to 1,202 s each on 16 vCPUs (AMD EPYC, Intel Xeon)."]}